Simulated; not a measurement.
{"reaction": "LaCp2(SH) → LaCp2 + SH", "what": "Loss of SH from bis(cyclopentadienyl)(sulfanyl)lanthanum as a radical, in the gas", "ligands": {"Cp": "cyclopentadienyl", "SH": "sulfanyl"}, "about": "Each species is calculated as one uncharged molecule in vacuum, in its lowest form found, whatever its form in a real solid, liquid or vapour. Molecules are chosen to fill series, and some have never been made.", "series": ["Loss of SH from MCp2(SH) as a radical, in the gas", "Loss of X from LaCp2X as a radical, in the gas", "Loss of SH from La(SH)Z2 as a radical, in the gas"], "method": {"program": "The DFT code, in Gaussian basis sets, with all electrons and scalar relativity (X2C).", "structures": "Shapes, conformers and spins were searched with the learned potential OrbMol-v2. The lowest few of each spin were then relaxed in PBE0-D3(BJ), which also gave the harmonic vibrations. That used x2c-TZVPPall on C and H, and the energies' basis on other atoms.", "energies": "Single points on those structures, each with a search for lower electronic states, in x2c-TZVPPall (quadruple zeta from K on) with added diffuse functions, and with no counterpoise correction. Open shells are unrestricted, and so is a singlet where that lowers it. Each species has the spin that is lowest in ωB97M-V, which is the main method. ωB97M(2) is a double hybrid. Its second-order term can fail badly for a partly filled d shell, above all in the first row.", "CCSD(T)": "On restricted Hartree–Fock orbitals, in x2c-TZVPPall, plus MP2's change on going to x2c-QZVPPall with added diffuse functions. Hf to Hg instead have cc-pwCVTZ-PP and cc-pwCVQZ-PP, with core potentials. The valence is correlated, with any shells just under it, and the rest is frozen. It isn't extrapolated to a complete basis.", "thermal_terms": "An ideal gas at 1 bar, of rigid rotors with PBE0-D3(BJ)'s unscaled harmonic vibrations. The entropy of modes under about 100 cm⁻¹ is damped by Grimme's formula. Only one conformer counts, so entropies and free energies of floppy molecules are rough. All the methods share these terms, and the spin–orbit shift.", "charges_and_bond_orders": "Intrinsic charges and spin populations come from the DFT code's own form of intrinsic atomic orbitals, and bond orders are Wiberg–Mayer indices in similar orbitals.", "spin_orbit_coupling": "Its shift is that of self-consistent two-component PBE0, in a triple-zeta basis with spin–orbit core potentials on heavy atoms. A light degenerate radical has its first-order lowering instead, and a free F, Cl or Br atom has its hydride's shift plus that lowering (an atom's from the DFT code's built-in PBE atom)."}, "check_against_measurements": "This reaction counts as unchecked, as the check had too few cases like it. On 30 measured transition metals' bond enthalpies (nearly all to F, Cl or methyl, and none of them to Zr or Hf), ωB97M-V is off by a mean of 18 kJ/mol (4.8%), and passes the marks that were set beforehand.", "check_of_the_search": "Of 139 random reactions that were searched again, with 2.5 times the effort and other random starts, 0 of 263 species and 2 of 32 saddles came out over 4 kJ/mol lower. The largest fall in a barrier was 41 kJ/mol (13%). The reaction enthalpies moved by a mean of 0.1 kJ/mol (0.04%). That leaves out 1 whose repeat hadn't ended.", "doubts": ["Some of these results are doubtful; see the notes after them."], "products_less_reactants": {"enthalpy_at_298_K_kJ_per_mol": {"ωB97M-V": 405.0, "PBE0-D3(BJ)": 388.8, "r²SCAN-D4": 385.4, "ωB97M(2)": 395.7, "CCSD(T)": 400.2}, "its_parts_kJ_per_mol": {"ωB97M-V electronic energy": 413.0, "spin–orbit shift": -2.3, "PBE0-D3(BJ) zero-point energy": -7.2, "heating to 298 K": 1.6}, "ωB97M-V_Gibbs_energy_at_1_bar_kJ_per_mol": {"298 K": 361, "500 K": 330, "700 K": 298}, "D3(BJ)_dispersion's_part_of_PBE0's_value_kJ_per_mol": 10.6}, "the_broken_bond_in_PBE0-D3(BJ)": {"ligand": "SH", "distances_Å": {"La–S": 2.733}, "bond_order": 0.97, "relaxed_force_constant_N_per_m": 115, "ligand's_intrinsic_charge_e": -0.4, "ligand's_Bader_charge_e": -0.69, "electronic_energy_to_part_the_unrelaxed_fragments_kJ_per_mol": 398, "their_relaxation_afterwards_kJ_per_mol": {"the rest": -2, "the ligand": 0}}, "ceilings_on_the_rate": {"method": "A rough ceiling, as no path was searched: the equilibrium constant, times the rate at which the two products would rejoin if every collision of hard spheres 5 Å across did so, and at most kT/h. A barrier to rejoining, a change of spin or the need to line up makes the real rate lower, perhaps by powers of ten. It's the forward rate alone, in the high-pressure limit, so a small molecule at a reactor's pressure can be far slower, and a surface far faster. The rates aren't checked against measurements, and an error of 10 kJ/mol changes one 8-fold at 300 °C. The methods share their entropies, whose error can be tenfold too, and isn't in the spread.", "200 °C": {"log10_of_the_rate_per_s": {"ωB97M-V": -27.0, "PBE0-D3(BJ)": -25.2, "r²SCAN-D4": -24.8, "ωB97M(2)": -26.0, "CCSD(T)": -26.5}, "spread_across_methods_in_powers_of_ten": 2.2, "in_ωB97M-V": {"set_by": "the products' parting", "ΔH_kJ_per_mol": 404, "log10_of_the_prefactor_of_exp(−ΔH/RT)_per_s": 17.6}}, "300 °C": {"log10_of_the_rate_per_s": {"ωB97M-V": -19.2, "PBE0-D3(BJ)": -17.7, "r²SCAN-D4": -17.4, "ωB97M(2)": -18.3, "CCSD(T)": -18.7}, "spread_across_methods_in_powers_of_ten": 1.8, "in_ωB97M-V": {"set_by": "the products' parting", "ΔH_kJ_per_mol": 403, "log10_of_the_prefactor_of_exp(−ΔH/RT)_per_s": 17.6}}, "400 °C": {"log10_of_the_rate_per_s": {"ωB97M-V": -13.7, "PBE0-D3(BJ)": -12.4, "r²SCAN-D4": -12.2, "ωB97M(2)": -13.0, "CCSD(T)": -13.3}, "spread_across_methods_in_powers_of_ten": 1.5, "in_ωB97M-V": {"set_by": "the products' parting", "ΔH_kJ_per_mol": 402, "log10_of_the_prefactor_of_exp(−ΔH/RT)_per_s": 17.5}}}, "species": [{"species": "LaCp2(SH)", "name": "bis(cyclopentadienyl)(sulfanyl)lanthanum", "formula": "C10H11LaS", "spin": "singlet", "starts_relaxed": {"by the learned potential": 32, "by DFT, until clearly higher": 3}, "in_PBE0-D3(BJ)": {"bonds_to_the_centre": [{"ligand": "Cp", "count": 1, "binds": "by 5 of its 5 possible donor atoms", "distances_Å": {"La–C": [2.759, 2.774, 2.783, 2.791, 2.798]}, "sum_of_those_bonds'_orders": 1.14, "ligand's_intrinsic_charge_e": -0.33}, {"ligand": "Cp", "count": 1, "binds": "by 5 of its 5 possible donor atoms", "distances_Å": {"La–C": [2.773, 2.789, 2.794, 2.808, 2.808]}, "sum_of_those_bonds'_orders": 1.09, "ligand's_intrinsic_charge_e": -0.36}, {"ligand": "SH", "count": 1, "distances_Å": {"La–S": 2.733}, "bond_order": 0.97, "relaxed_force_constant_N_per_m": 115, "ligand's_intrinsic_charge_e": -0.4}], "angles_degrees": {"Cp–La–Cp": [133], "Cp–La–S": [106, 113]}, "centre's_charge_e": {"intrinsic": 1.1, "Bader": 1.89}, "dipole_moment_D": 3.89, "highest_filled_level_eV": -6.49, "orbital_gap_eV": 4.9, "zero_point_energy_kJ_per_mol": 460.0, "entropy_at_298_K_J_per_mol_K": 489, "strongest_harmonic_infrared_bands_[cm⁻¹,km/mol]": [[269, 51], [282, 37], [790, 323], [797, 99], [1039, 66]], "atoms_Å": "La 0.000 0.000 0.000; C 2.338 1.432 0.558; C 1.555 1.537 1.722; C 0.427 2.328 1.418; C 0.521 2.724 0.067; C 1.699 2.165 -0.466; H 3.269 0.891 0.470; H 1.775 1.081 2.676; H -0.355 2.612 2.108; H -0.179 3.356 -0.459; H 2.068 2.304 -1.473; C -2.726 0.460 0.214; C -2.596 -0.931 0.413; C -2.222 -1.512 -0.812; C -2.125 -0.481 -1.772; C -2.442 0.736 -1.140; H -3.025 1.184 0.959; H -2.756 -1.458 1.342; H -2.055 -2.565 -0.990; H -1.887 -0.610 -2.820; H -2.478 1.708 -1.610; S 1.027 -2.059 1.473; H 0.032 -2.889 1.114"}}, {"species": "LaCp2", "name": "bis(cyclopentadienyl)lanthanum", "formula": "C10H10La", "spin": "doublet", "⟨S²⟩_in_ωB97M-V": 0.751, "starts_relaxed": {"by the learned potential": 32, "by DFT, until clearly higher": 2}, "in_PBE0-D3(BJ)": {"bonds_to_the_centre": [{"ligand": "Cp", "count": 1, "binds": "by 5 of its 5 possible donor atoms", "distances_Å": {"La–C": [2.745, 2.759, 2.76, 2.773, 2.783]}, "sum_of_those_bonds'_orders": 1.26, "ligand's_intrinsic_charge_e": -0.35}, {"ligand": "Cp", "count": 1, "binds": "by 5 of its 5 possible donor atoms", "distances_Å": {"La–C": [2.728, 2.752, 2.758, 2.793, 2.802]}, "sum_of_those_bonds'_orders": 1.25, "ligand's_intrinsic_charge_e": -0.35}], "angles_degrees": {"Cp–La–Cp": [129]}, "centre's_charge_e": {"intrinsic": 0.71, "Bader": 1.33}, "centre's_intrinsic_spin_population": 0.95, "dipole_moment_D": 2.79, "highest_filled_level_eV": -3.16, "orbital_gap_eV": 1.9, "zero_point_energy_kJ_per_mol": 436.6, "entropy_at_298_K_J_per_mol_K": 441, "strongest_harmonic_infrared_bands_[cm⁻¹,km/mol]": [[261, 32], [764, 126], [778, 149], [796, 33], [1033, 91]], "atoms_Å": "La 0.000 0.000 0.000; C 1.328 -2.401 0.289; C 1.629 -1.962 -1.016; C 0.455 -2.049 -1.793; C -0.576 -2.543 -0.972; C -0.040 -2.754 0.316; H 2.026 -2.481 1.109; H 2.596 -1.629 -1.365; H 0.362 -1.790 -2.837; H -1.592 -2.738 -1.283; H -0.574 -3.156 1.167; C 0.038 2.046 -1.839; C -0.129 2.722 -0.611; C 1.061 2.590 0.130; C 1.968 1.827 -0.629; C 1.338 1.495 -1.848; H -0.683 1.994 -2.641; H -1.011 3.268 -0.305; H 1.253 3.006 1.110; H 2.974 1.563 -0.339; H 1.782 0.935 -2.658"}}, {"species": "SH", "name": "sulfanyl radical", "formula": "HS", "smiles": "[SH]", "spin": "doublet", "⟨S²⟩_in_ωB97M-V": 0.753}], "notes_on_the_results": {"doubts": ["CCSD(T) is unsure for LaCp2, whose T1 diagnostic is 0.070."]}, "run_times": ["search over shapes, conformers and spins, with the learned potential OrbMol-v2, 3 runs (2 to 23 atoms): 11 to 196 s each on 4 vCPUs (AMD EPYC).", "PBE0-D3(BJ) relaxations and vibrations, in the DFT code, 2 runs (21 to 23 atoms): 525 to 599 s each on 16 vCPUs (AMD EPYC).", "single points in four functionals, with PBE0's charges and bond orders, in the DFT code, 2 runs (21 to 23 atoms): 239 to 377 s each on 16 vCPUs (AMD EPYC).", "PBE0-D3(BJ) relaxations and vibrations, in the DFT code (2 atoms): 5 s on 4 vCPUs (AMD EPYC).", "single points in four functionals, with PBE0's charges and bond orders, in the DFT code (2 atoms): 8 s on 4 vCPUs (AMD EPYC).", "PBE0 single points without and with spin–orbit coupling, in the DFT code, 2 runs (21 to 23 atoms): 36 to 123 s each on 8 vCPUs (AMD EPYC).", "CCSD(T) in a triple-zeta basis, and MP2 in a quadruple-zeta one, in the DFT code (23 atoms): 56 s on one H200.", "CCSD(T) in a triple-zeta basis, and MP2 in a quadruple-zeta one, in the DFT code (21 atoms): 235 s on one H100.", "PBE0 single points without and with spin–orbit coupling, in the DFT code (2 atoms): 4 s on 4 vCPUs (AMD EPYC).", "CCSD(T) in a triple-zeta basis, and MP2 in a quadruple-zeta one, in the DFT code (2 atoms): 4 s on 4 vCPUs (AMD EPYC).", "PBE0-D3(BJ) single points of the two unrelaxed fragments, in the DFT code (21 atoms): 81 s on 8 vCPUs (AMD EPYC)."]}